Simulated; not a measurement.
{"series": "Permittivity and gap: perovskite SrTiO₃ with 6 M for Sr and 6 Zr for Ti in 8 formula units, with its cations in a quasi-random order, stress-free", "what_changes": "M", "about": "These values are gathered from the members' own records, and the series may have further members that aren't given here. A pair of members is compared in the methods that have both. The methods disagree on it if two put it in opposite orders, each by more than any stated margin, and it's otherwise too close to tell if one is within that margin. Signs are counted likewise. A percentage is null where the mean size is within the margin. Agreement between methods doesn't show that they're right.", "quantities": [{"quantity": "1000 over the mean static permittivity", "methods_and_checks": ["DFT in VASP at 0 K, in small ordered cells, from structures that the learned potential PET-MAD proposed. Each functional has its own relaxations. A ferroelectric cell's permittivity is that of one frozen domain. So a dopant or strain that makes it more polar can lower it here, and yet raise it at room temperature, by bringing the Curie point nearer. No such permittivity has a check against measurements. Of the checks against measurements that bear on such cells, r²SCAN+rVV10 passed 2 and missed 1, as the members' records say. It missed the check of changes with doping and alloying. A doped cell is one arrangement in one shape of cell, either of which can decide the sign of a change. Undoped SrTiO₃ is slightly ferroelectric here in r²SCAN+rVV10 and PBEsol, but not in the LDA, so a change that undoes this can raise its permittivity. The real crystal isn't polar even when cold, because of its ions' quantum motion, which is left out here."], "members": [{"member": "Ba", "note": "As the cell repeats, its remaining Sr and Ti atoms form endless rows of sites under 4 Å apart. By formal charges, its ions' shifts give a polarisation in µC/cm² of 8.2 in r²SCAN+rVV10, 8.6 in PBEsol and 7.8 in the LDA. Its own record lists a doubt.", "r²SCAN+rVV10": 15.2, "PBEsol": 13.0, "LDA": 16.9}, {"member": "Ca", "note": "As the cell repeats, its remaining Sr and Ti atoms form endless rows of sites under 4 Å apart. By formal charges, its ions' shifts give a polarisation in µC/cm² of 8.5 in r²SCAN+rVV10, 8.5 in PBEsol and 8.1 in the LDA. Its own record lists a doubt.", "r²SCAN+rVV10": 21.6, "PBEsol": 18.5, "LDA": 20.1}], "agreement": {"margin": 0.4, "all methods": {"on_each_member's_sign": {"agree": 2, "disagree": 0}, "on_each_pair's_order": {"agree": 1, "disagree": 0}}, "PBEsol against r²SCAN+rVV10": {"on_each_member's_sign": {"agree": 2, "disagree": 0}, "on_each_pair's_order": {"agree": 1, "disagree": 0}, "mean_difference": -2.65, "mean_absolute_difference_as_percent_of_the_mean_size": 14.4, "mean_absolute_difference_in_changes_between_members_as_percent_of_their_mean_size": 14.1}, "LDA against r²SCAN+rVV10": {"on_each_member's_sign": {"agree": 2, "disagree": 0}, "on_each_pair's_order": {"agree": 1, "disagree": 0}, "mean_difference": 0.1, "mean_absolute_difference_as_percent_of_the_mean_size": 8.7, "mean_absolute_difference_in_changes_between_members_as_percent_of_their_mean_size": 50.0}}}, {"quantity": "the permittivity between fields of ±1 MV/cm along the most polarisable axis", "methods_and_checks": ["DFT in VASP at 0 K, in small ordered cells, from structures that the learned potential PET-MAD proposed. Each functional has its own relaxations. For such cells it has no check against measurements. A doped cell is one arrangement in one shape of cell, either of which can decide the sign of a change."], "members": [{"member": "Ba", "note": "As the cell repeats, its remaining Sr and Ti atoms form endless rows of sites under 4 Å apart. Its own record lists a doubt.", "r²SCAN+rVV10": 73.7, "PBEsol": 84.4, "LDA": 66.8}, {"member": "Ca", "note": "As the cell repeats, its remaining Sr and Ti atoms form endless rows of sites under 4 Å apart. Its own record lists a doubt.", "r²SCAN+rVV10": 61.6, "PBEsol": 76.7, "LDA": 71.4}], "agreement": {"margin": 2.0, "all methods": {"on_each_member's_sign": {"agree": 2, "disagree": 0}, "on_each_pair's_order": {"agree": 0, "disagree": 1}}, "PBEsol against r²SCAN+rVV10": {"on_each_member's_sign": {"agree": 2, "disagree": 0}, "on_each_pair's_order": {"agree": 1, "disagree": 0}, "mean_difference": 12.9, "mean_absolute_difference_as_percent_of_the_mean_size": 19.1, "mean_absolute_difference_in_changes_between_members_as_percent_of_their_mean_size": 36.4}, "LDA against r²SCAN+rVV10": {"on_each_member's_sign": {"agree": 2, "disagree": 0}, "on_each_pair's_order": {"agree": 0, "disagree": 1}, "mean_difference": 1.45, "mean_absolute_difference_as_percent_of_the_mean_size": 12.3, "mean_absolute_difference_in_changes_between_members_as_percent_of_their_mean_size": 138.0}}}, {"quantity": "the gap, in eV", "methods_and_checks": ["DFT in VASP at 0 K, in small ordered cells, from structures that the learned potential PET-MAD proposed. Each functional has its own relaxations, but for the hybrids and any G₀W₀, which are on the r²SCAN+rVV10 structures. Of the checks against measurements that bear on such cells, HSE06 passed 1 and missed none, as the members' records say. A doped cell is one arrangement in one shape of cell, either of which can decide the sign of a change."], "members": [{"member": "Ba", "note": "As the cell repeats, its remaining Sr and Ti atoms form endless rows of sites under 4 Å apart. Its own record lists a doubt.", "r²SCAN+rVV10": 3.25, "PBEsol": 2.8, "LDA": 2.82, "HSE06": 4.35, "dielectric-dependent hybrid": 4.6}, {"member": "Ca", "note": "As the cell repeats, its remaining Sr and Ti atoms form endless rows of sites under 4 Å apart. Its own record lists a doubt.", "r²SCAN+rVV10": 3.66, "PBEsol": 3.23, "LDA": 3.19, "HSE06": 4.86, "dielectric-dependent hybrid": 5.16}], "agreement": {"margin": 0.02, "all methods": {"on_each_member's_sign": {"agree": 2, "disagree": 0}, "on_each_pair's_order": {"agree": 1, "disagree": 0}}, "PBEsol against r²SCAN+rVV10": {"on_each_member's_sign": {"agree": 2, "disagree": 0}, "on_each_pair's_order": {"agree": 1, "disagree": 0}, "mean_difference": -0.44, "mean_absolute_difference_as_percent_of_the_mean_size": 12.7, "mean_absolute_difference_in_changes_between_members_as_percent_of_their_mean_size": 4.9}, "LDA against r²SCAN+rVV10": {"on_each_member's_sign": {"agree": 2, "disagree": 0}, "on_each_pair's_order": {"agree": 1, "disagree": 0}, "mean_difference": -0.45, "mean_absolute_difference_as_percent_of_the_mean_size": 13.0, "mean_absolute_difference_in_changes_between_members_as_percent_of_their_mean_size": 9.8}, "HSE06 against r²SCAN+rVV10": {"on_each_member's_sign": {"agree": 2, "disagree": 0}, "on_each_pair's_order": {"agree": 1, "disagree": 0}, "mean_difference": 1.15, "mean_absolute_difference_as_percent_of_the_mean_size": 33.3, "mean_absolute_difference_in_changes_between_members_as_percent_of_their_mean_size": 24.4}, "dielectric-dependent hybrid against r²SCAN+rVV10": {"on_each_member's_sign": {"agree": 2, "disagree": 0}, "on_each_pair's_order": {"agree": 1, "disagree": 0}, "mean_difference": 1.42, "mean_absolute_difference_as_percent_of_the_mean_size": 41.2, "mean_absolute_difference_in_changes_between_members_as_percent_of_their_mean_size": 36.6}}}]}